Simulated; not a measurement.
{"film": "amorphous InGaZnO₄ of low density (5.24 g/cm³)", "defect": "one H in an oxygen vacancy", "method": "Plane-wave PAW DFT in VASP 6.6.1, with the potentials In_d, Ga_d_GW, Zn, O and H, at 450 eV, in a periodic amorphous cell of about 72 metal atoms, made self-consistent at the one k-point (¼, ¼, ¼). Each run begins with a rough one in PBEsol, which in a charged cell gives a BRMIX warning, as it starts from neutral atoms. Every run is a single point at a structure that r²SCAN relaxed in our DFT code, in a cell that a learned potential had quenched. A defect's structure is a minimum from a search about one site. It needn't be the lowest there, nor its charge the stable one. The cell has one defect for about 100 O, and a uniform background cancels any charge. Its O are matched to the perfect film's by the least movement, which also names any vacant site, and a distance from the defect is from the nearest of that site and its H. r²SCAN and LAK are meta-GGAs, and HSE06 is a screened hybrid. A quadrupole coupling, as NMR sees it, is C_Q = eQV_zz/h, where V_zz is the largest principal value in size of the electric field gradient at the nucleus, with the atoms at rest and no spin. η is that tensor's asymmetry, from 0 to 1, and near 1 the sign of C_Q means little. Q is 2.85783 for ²H, −25.58 for ¹⁷O, 772 for ¹¹⁵In, 107 for ⁷¹Ga and 122 for ⁶⁷Zn, in mb (Pyykkö, Mol. Phys. 116, 1328, 2018), the last good to 8%. The cores are frozen, so their polarisation is left out. The atoms described are any H, any hydroxyl's O, the nearest metal to any H on metal and, where electrons are trapped, the nearby metal or pair of metals whose spheres gain most s electrons in r²SCAN. Beside an H, those must also match the metals that hold the electrons in our DFT code. If that leaves no O or no metal, the most changed one is added, which is that within 4 Å whose 1s level the defect moves most, up or down. In, Ga and Zn count as bonded to O within 2.65, 2.35 and 2.5 Å, and to H within 2.45, 2.2 and 2.25, and H to O within 1.3.", "film's_making": "The film is modelled by 8 cubic, periodic and stoichiometric cells of 168 atoms, with no surface and no hydrogen of their own. A learned potential cooled each from a melt, at 10 K/ps from 1,900 to 700 K, in a swollen box that it then released, which left it less dense, with wider voids. r²SCAN relaxed the cells to zero pressure, though a cube keeps a shear stress of about 1 GPa, and aged them: it put a vacancy (neutral, and +2) or a proton at each O, or a hydride beside each metal atom, relaxed, undid that and relaxed again, and kept any form that was over 0.04 eV lower with no O–O or metal–metal bond. A wider search can still find lower ones. A sputtered or ALD film isn't made so, and its structure may differ.", "known_errors": "Against PySCF's r²SCAN with all electrons in 11 small molecules, the gradients at In, Ga and Zn were on average 10 to 12% too small with the usual potentials, and 2 to 4% with semicore ones, which free the next s and p shells. With either they were about 4% too small at O, and 3% too large at H. In four cells of amorphous InGaZnO₄, semicore potentials raised In's by 10%, Ga's by 9% and Zn's by 4%. No value here is corrected for that. In five defects' cells with the usual potentials, a cutoff of 600 eV or four k-points moved an element's in r²SCAN by under 1% on average. No larger cell was tried, and no second code has repeated a film.", "lab_check": "Against seven measured couplings of Zn, Ga and O in crystalline oxides and hydroxides, r²SCAN's median miss was 20%, which misses our bar of 15%, LAK's 20% and HSE06's 18%. r²SCAN's were 20 to 26% too small at three Ga, 43% at the one Zn, and up to 17% too large at three O. With semicore potentials, which we tried afterwards, its median miss was 18%. We found none at In or H, or in a film.", "series": "Quadrupole couplings: single H atoms in oxygen vacancies in amorphous InGaZnO₄ of low density (5.24 g/cm³)", "cell": {"name": "cell 6, site 162", "atoms_with_no_defect": "In24 Ga24 Zn24 O96", "side_Å": 13.49, "film's_density_g/cm³": 5.24}, "charge": "+1", "hydrogen_is": "H on metal", "metals_about_the_vacant_site_in_the_perfect_film": "InZn2", "atoms_within_4_Å_of_the_defect_or_described_below,_by_their_numbers_in_this_cell,_xyz_in_Å": "the vacant site: 0.66 -0.02 -0.02; H 167: 0.00 0.00 0.00; Zn 53: -0.02 -1.50 -0.88; In 1: -0.66 1.54 -0.80; O 150: 1.30 2.27 -0.96; O 101: 0.47 -2.39 1.19; O 157: -0.63 -0.66 -2.56; O 117: 1.90 -2.30 -1.24; Zn 57: 3.55 0.22 0.28; O 75: -2.62 0.65 -1.15; Ga 37: 2.19 -2.62 0.61; Ga 33: 1.91 2.89 0.67; O 89: 3.39 -1.40 1.27; O 144: 3.32 1.84 1.18; O 137: -1.06 -3.18 -0.97; O 138: -1.94 2.96 0.16; O 134: 3.86 -0.03 -1.61; O 122: 0.50 3.15 1.75; Ga 24: 3.03 -1.41 -2.51; Ga 31: -0.82 -3.58 0.78; In 16: -2.74 -0.71 -2.83", "nuclei": [{"nucleus": "²H of atom 167", "is": "an H on metal", "neighbours_(and_how_many_O_each_metal_has)": "Zn at 1.74 Å (4 O), In at 1.86 Å (4 O); nearest O at 2.71 and 2.72 Å", "C_Q_MHz": {"r²SCAN": 0.051, "LAK": 0.053, "HSE06": 0.053}, "η": {"r²SCAN": 0.47, "LAK": 0.47, "HSE06": 0.46}}, {"nucleus": "¹⁷O of atom 89", "is": "the most changed O within 4 Å", "neighbours_(and_how_many_O_each_metal_has)": "Ga at 1.83 Å (4 O), Zn at 1.88 Å (3 O), Zn at 1.90 Å (3 O)", "from_the_defect_Å": 3.32, "in_the_perfect_film": "Ga at 1.81 Å (4 O), Zn at 1.87 Å (3 O), Zn at 1.98 Å (4 O)", "moved_from_there_Å": 0.2, "in_the_perfect_film_in_r²SCAN": {"C_Q_MHz": 5.4, "η": 0.39}, "C_Q_MHz": {"r²SCAN": 5.52, "LAK": 5.0, "HSE06": 5.72}, "η": {"r²SCAN": 0.16, "LAK": 0.16, "HSE06": 0.14}}, {"nucleus": "⁶⁷Zn of atom 53", "is": "the nearest metal to an H on metal", "neighbours": "O at 1.97, 1.98, 2.11 and 2.31 Å; H at 1.74 Å; nearest metal Ga at 2.78 Å", "from_the_defect_Å": 1.74, "in_the_perfect_film": "O at 1.89, 1.93, 1.96 and 2.11 Å; nearest metal Ga at 2.93 Å", "moved_from_there_Å": 0.16, "in_the_perfect_film_in_r²SCAN": {"C_Q_MHz": 27.4, "η": 0.96}, "C_Q_MHz": {"r²SCAN": 20.1, "LAK": 20.5, "HSE06": 20.5}, "η": {"r²SCAN": 0.39, "LAK": 0.39, "HSE06": 0.41}}], "other_atoms_within_4_Å": {"columns": "the atom (and its neighbours), its distance from the defect in Å, C_Q in MHz in the perfect film in r²SCAN, the same here in r²SCAN, LAK and HSE06, and η here in r²SCAN", "rows": ["In 1 (4 O and 1 H, was 5 O) 1.86 349 329 324 344 0.36", "O 150 (In2Ga) 2.55 4.49 3.96 3.60 4.19 0.48", "O 101 (Ga2Zn) 2.67 -3.87 -4.62 -4.41 -4.75 0.41", "O 157 (InGaZn) 2.72 3.24 3.13 2.85 3.32 0.40", "O 117 (InGa2Zn) 2.87 -3.32 -2.72 -2.56 -2.84 0.21", "Zn 57 (3 O, was 4 O) 2.92 10.4 52.9 53.8 53.3 0.16", "O 75 (In4) 2.94 1.81 2.29 2.10 2.43 0.56", "Ga 37 (4 O) 3.08 -15.4 13.2 13.1 13.7 0.85", "Ga 33 (4 O) 3.24 13.4 -13.0 -13.2 -13.6 0.66", "O 144 (Ga2Zn) 3.46 5.49 6.08 5.63 6.27 0.29", "O 137 (InGaZn) 3.49 5.41 4.74 4.36 4.96 0.59", "O 138 (In3) 3.54 4.72 4.84 4.44 5.10 0.60", "O 134 (Ga2Zn) 3.58 5.55 5.49 5.03 5.68 0.22", "O 122 (InGaZn) 3.62 3.96 4.26 3.90 4.41 0.63", "Ga 24 (4 O) 3.71 23.6 18.4 18.5 19.2 0.51", "Ga 31 (4 O) 3.76 26.9 17.5 17.5 18.2 0.74", "In 16 (5 O) 4.00 75 89 88 94 0.90"]}, "run_times": ["r²SCAN ground state, with core levels and field gradients, in VASP, 2 runs (168 atoms): 673 to 827 s each on 16 vCPUs (AMD EPYC).", "LAK ground state, with core levels and field gradients, in VASP (168 atoms): 923 s on 16 vCPUs (AMD EPYC).", "HSE06 ground state, with core levels and field gradients, in VASP (168 atoms): 2,975 s on 16 vCPUs (Intel Xeon)."]}